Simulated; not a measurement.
{"formula": "Ba2CrTiSe6", "space_group": "P-3m1", "property": "magnetic ground state among collinear orders", "method": {"name": "r²SCAN+rVV10", "program": "dft", "known_error": "On metals of V to Ni other than oxides and halides in our tests, it told rightly whether a magnet has a net moment or is an antiferromagnet in 82 of 96, made strong magnets' net moments 14% too large on average, and gave moments to 13 of 22 that have no magnetic order. Its competing phases and elements may have used one too. Put on one zero, their energies agreed within 0.13 meV per atom in nine of ten, but about one magnetic run in fifty ended in another state."}, "notes": ["The moments are spins alone, and a site's is that within a sphere whose radius is about 0.4 of its atom's shortest bond.", "Without a U, r²SCAN+rVV10 can turn an insulating sulfide or selenide with moments into a metal, as r²SCAN did GaV₄S₈ in our tests, though most such metals had no gap in HSE06 either.", "r²SCAN+rVV10 can give a metal moments that are too large, or that the real one lacks, and can choose the wrong order."], "caution": "Some of these results are doubtful; see the notes after them.", "structure": {"cell": {"a": 6.967, "c": 6.005}, "sites": [["Ba", "2d", "1/3", "2/3", 0.245], ["Cr", "1a", 0, 0, 0], ["Ti", "1b", 0, 0, 0.5], ["Se", "6i", 0.1688, 0.8312, 0.7539]], "relaxed_in": "r²SCAN+rVV10", "starting_structure": "a calculated one, made by putting other elements into a structure from the Materials Project or the Crystallography Open Database and relaxing it with the learned potential PET-OMat"}, "values": {"magnetic_order": "antiferromagnetic", "kind_of_order_is_decided_in_this_method": true, "net_moment_μB_per_formula_unit": 0.0, "site_moments_μB": {"Cr": [2.72, -2.72]}, "list_of_orders": [{"order": "the ground state's order (spins opposed in all of the Cr–Cr pairs at 6.01 Å and 2/3 at 6.97 Å)", "energy_meV_per_magnetic_atom": -18.5}, {"order": "spins opposed in none of the Cr–Cr pairs at 6.01 Å and 2/3 at 6.97 Å", "energy_meV_per_magnetic_atom": -6.6}, {"order": "spins opposed in all of the Cr–Cr pairs at 6.01 Å and none at 6.97 Å", "energy_meV_per_magnetic_atom": -5.4}, {"order": "parallel spins", "energy_meV_per_magnetic_atom": 0}]}, "ground_state": {"method": "r²SCAN+rVV10", "program": "dft", "energy_above_hull_meV_per_atom": 41}, "notes_on_the_results": {"notes": ["By their coarse meshes of k-points, the list's energies can be several meV off.", "Spins are opposed in all of the Cr–Cr pairs at 6.01 Å and in 2/3 at 6.97 Å. The spins form alternating (011) layers, 4.3 Å apart. With its spins parallel, the net moment is 2.59 μB per formula unit, which counts the spin outside the spheres too.", "This is the lowest state found from seven collinear starts. The list's distances and energies, per Cr, are from rougher runs with fewer k-points, on the structure relaxed from parallel spins. With the full k-points, and relaxed only where that promised a gain, this state lies 18.4 meV per Cr below parallel spins. Relaxing this order promised next to no gain, so its structure is the one to which the parallel start relaxed. The list leaves out the state without moments, which lies at +1646.", "By our own fit to the orders' energies, the couplings compete. So a non-collinear order, which this search leaves out, is likely to be lower."]}}